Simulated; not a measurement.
{"material": "amorphous SiO₂/largely crystalline HfO₂ with an oxide layer of 75% Ga and 25% La", "family": "dipole layers between amorphous silica and largely crystalline hafnia", "design": {"dopant": "Ga", "codopant": "La", "share": 25}, "added_cations_1e14_per_cm2": {"Ga": 5.44, "La": 1.81}, "method": "Learned potentials made this structure. NEP89 quenched the two films, and PET-MAD relaxed them, and then, with every mass set to 25 u, melted the middle of the stack at 5000 K, held it at 3200 K for 4.5 ps, cooled it to 1400 K in 9 ps and then to 100 K, and relaxed it. r²SCAN at 500 eV (PAW, Γ point, dipole correction) then relaxed it for up to 12 steps, towards 0.12 eV/Å. Atoms tagged 0 stayed where the potentials put them, and those tagged 2 moved as one body. The undoped stacks' and crystalline oxides' values were calculated beforehand in the DFT code, with the same PAW files. A threshold shift is the vacuum step of a blank, which is the same stack with a layer of HfO₂, less this stack's.", "check_against_measurements": "This method missed its check: for six elements, differences between mean shifts were 0.32 V off, where 0.25 was allowed and predicting no change gives 0.44. That supports a large change's direction, and not its size. The other quantities are unchecked. No measured shift was compared for Ga.", "limits": "There is no silicon channel, gate metal or fixed charge, and the layer was put at the interface by hand. The potentials have no explicit long-range electrostatics. PET-MAD's energies favour large dipoles more than r²SCAN's do, so it probably exaggerates differences between layers. The slab's free faces can set its gap. The melt's height is fixed by an assumed volume for each oxide, which the added thickness mostly repeats.", "note": "This is one small glass. Its step scatters from glass to glass by 0.6 to 1.2 V, depending on the layer, so only the mean of many is a prediction. A state's shares are as the DFT code divides it among the atoms, and another division would give other shares.", "zero_of_the_shifts": "The blank only adds HfO₂ to HfO₂, which should shift nothing, yet its vacuum step lies 0.26 ± 0.05 V from that of the stack with no layer, for an unknown cause. So the zero of these shifts is unsure by about that much, and those from the blank were mostly more negative than the measured ones. This layer's mean shift is negative from the blank and positive from the stack with no layer, so the calculation doesn't show which way it moves a threshold.", "threshold_shift_of_all_cells_V": {"mean": -0.151, "standard_error": 0.07, "cells": 128, "mean_from_the_stack_with_no_layer": 0.114}, "r2SCAN": {"vacuum_step_hafnia_less_silica_eV": -1.762, "slab_gap_eV": 4.479, "highest_filled_state_shares": {"O": 0.95, "Si": 0.0, "Hf": 0.05, "Ga": 0.0, "La": 0.0}, "lowest_empty_state_shares": {"O": 0.43, "Si": 0.02, "Hf": 0.11, "Ga": 0.12, "La": 0.31}, "threshold_shift_V": 0.485, "largest_force_left_eV_per_angstrom": 0.088, "dopants": {"Ga": {"effective_coordination_number": 4.17, "oxygen_bond_angstrom": 1.864, "share_of_its_oxygens_on_Si": 0.52, "share_of_its_oxygens_on_Hf": 0.43}, "La": {"effective_coordination_number": 4.71, "oxygen_bond_angstrom": 2.427, "share_of_its_oxygens_on_Si": 0.45, "share_of_its_oxygens_on_Hf": 0.64}}, "Si_O_Si_bridges": 42, "oxygens_on_one_Si": 12, "O_O_bonds": 0}, "structure_from_the_learned_potentials": {"cell_angstrom": [10.5, 10.5, 29.0], "elements": "O O O O O O Si O Si Si Si O O O O O Si Si Si O O O O O O Si Si Si O O O Si O O O O Si O O O O Si O O O O Si Si O O Si Si O O Si O O O O O Si Si Si Si O O O Si O O O Si O O Hf O O Hf Hf Hf O O O Hf O O O O Hf O O O Hf O O Hf O O O O Hf O Hf O O Hf O O O O O O Hf Hf Hf O Hf Hf O O O Hf Hf O Hf O O O Hf O Hf O O O O O O O O Hf Hf O O Hf O O Ga Ga O La Ga O O O O O O O O Ga La O Ga Ga", "tags": "01000110010010111010110110011101111010000110111101110000110000011010101022221112112112212212212122211122122221112211111112221112121121212122221111111111111111111111", "positions_angstrom": [[2.609, 7.785, 8.404], [6.405, 2.377, 12.742], [5.663, 5.964, 8.621], [4.306, 8.141, 6.456], [8.296, 1.01, 6.292], [7.974, 7.279, 14.651], [0.58, 1.223, 12.617], [8.242, 5.737, 7.616], [5.286, 4.387, 8.555], [0.11, 4.099, 11.925], [10.488, 8.053, 6.57], [6.395, 3.799, 7.545], [1.89, 2.066, 17.688], [2.153, 3.563, 5.836], [5.153, 3.835, 10.053], [1.379, 9.757, 9.378], [1.11, 6.99, 12.269], [8.825, 5.439, 6.13], [1.265, 8.161, 9.245], [3.838, 4.085, 7.893], [6.953, 9.556, 10.192], [10.357, 7.361, 13.273], [0.274, 1.742, 6.126], [0.924, 2.809, 12.487], [7.365, 7.674, 12.281], [6.728, 1.001, 6.623], [0.624, 3.317, 6.37], [6.708, 8.059, 10.84], [7.591, 7.034, 9.912], [0.15, 0.607, 11.157], [6.477, 1.127, 8.25], [5.903, 0.088, 9.443], [1.042, 5.372, 12.24], [4.516, 0.735, 13.436], [3.85, 2.693, 11.935], [6.797, 8.0, 7.64], [1.198, 3.427, 9.401], [1.538, 8.068, 6.052], [9.853, 0.628, 8.32], [2.889, 5.972, 6.38], [6.051, 10.086, 6.199], [3.188, 1.006, 14.423], [1.502, 1.84, 9.36], [4.785, 4.361, 5.476], [5.28, 0.887, 10.726], [2.494, 4.126, 10.094], [5.077, 1.658, 12.154], [0.507, 0.584, 9.545], [9.567, 6.902, 5.832], [10.444, 3.861, 10.329], [6.874, 6.785, 13.546], [9.64, 7.291, 14.736], [9.976, 4.324, 5.8], [4.895, 9.647, 8.52], [7.15, 6.618, 8.433], [6.222, 2.207, 5.639], [10.174, 0.742, 16.231], [0.984, 7.497, 10.699], [7.487, 4.775, 5.367], [0.604, 3.731, 7.924], [3.409, 4.463, 6.359], [5.507, 8.925, 7.202], [6.265, 3.812, 5.925], [3.831, 4.043, 11.028], [7.151, 5.213, 16.339], [0.049, 7.833, 8.222], [1.87, 0.654, 13.503], [2.859, 7.511, 6.82], [9.154, 4.261, 12.553], [9.984, 9.557, 6.221], [9.745, 1.101, 13.518], [9.77, 0.587, 6.713], [8.808, 3.604, 21.619], [1.816, 8.855, 21.626], [7.059, 10.269, 22.105], [3.559, 1.209, 23.633], [0.06, 4.773, 19.969], [3.51, 0.693, 18.115], [1.809, 3.335, 19.523], [5.31, 2.356, 23.207], [8.759, 7.046, 18.057], [3.484, 4.727, 19.893], [3.564, 8.9, 23.584], [0.088, 0.746, 18.262], [0.267, 3.498, 15.656], [1.812, 6.133, 21.817], [7.062, 6.46, 23.629], [3.401, 4.889, 16.254], [7.06, 5.018, 22.103], [1.811, 3.605, 21.622], [10.013, 8.626, 15.52], [5.314, 3.602, 21.62], [3.56, 10.268, 22.108], [6.945, 7.477, 19.709], [8.81, 8.853, 21.623], [6.98, 5.974, 18.21], [0.062, 6.459, 23.631], [5.309, 0.881, 21.819], [7.061, 1.21, 23.629], [9.1, 4.497, 17.894], [0.064, 6.043, 18.281], [1.652, 4.617, 17.967], [8.81, 2.356, 23.204], [3.562, 3.651, 23.578], [3.577, 7.426, 19.669], [1.813, 7.604, 23.209], [1.811, 0.883, 21.818], [0.06, 1.211, 23.631], [3.562, 6.458, 23.629], [1.801, 10.014, 18.052], [7.161, 10.339, 16.157], [6.974, 2.192, 19.747], [0.061, 10.27, 22.107], [3.561, 5.018, 22.103], [8.784, 8.503, 19.551], [8.205, 3.116, 14.993], [5.284, 3.259, 19.506], [3.478, 5.901, 18.146], [7.147, 4.731, 19.868], [3.549, 0.082, 15.767], [8.723, 1.829, 18.067], [5.312, 7.605, 23.205], [1.811, 2.356, 23.207], [0.06, 8.901, 23.582], [5.24, 8.555, 19.504], [3.568, 10.002, 19.91], [5.255, 7.193, 17.674], [8.811, 0.88, 21.816], [1.821, 8.583, 19.495], [5.309, 8.853, 21.62], [7.025, 0.714, 18.238], [7.038, 10.002, 19.891], [5.312, 6.13, 21.814], [0.12, 2.21, 19.692], [7.058, 8.902, 23.579], [0.076, 7.461, 19.757], [7.061, 3.653, 23.581], [8.907, 9.819, 18.03], [0.058, 3.652, 23.578], [0.06, 5.02, 22.104], [8.811, 7.605, 23.208], [8.812, 6.132, 21.817], [0.054, 9.986, 19.965], [8.8, 3.293, 19.508], [5.345, 1.941, 17.725], [4.034, 5.286, 11.987], [4.157, 7.047, 12.336], [2.011, 3.518, 16.249], [2.502, 7.569, 12.85], [5.304, 9.01, 15.71], [8.938, 4.557, 16.0], [5.118, 7.854, 11.021], [5.194, 9.88, 17.94], [10.026, 6.039, 15.728], [3.171, 2.526, 15.054], [1.808, 7.144, 17.919], [5.347, 7.341, 13.907], [3.549, 2.15, 19.609], [6.685, 5.167, 13.55], [7.643, 3.605, 13.193], [5.359, 3.889, 15.667], [5.272, 4.637, 18.054], [9.816, 2.07, 15.03], [8.931, 9.872, 16.111]]}, "structure_after_r2SCAN": {"cell_angstrom": [10.5, 10.5, 29.0], "elements": "O O O O O O Si O Si Si Si O O O O O Si Si Si O O O O O O Si Si Si O O O Si O O O O Si O O O O Si O O O O Si Si O O Si Si O O Si O O O O O Si Si Si Si O O O Si O O O Si O O Hf O O Hf Hf Hf O O O Hf O O O O Hf O O O Hf O O Hf O O O O Hf O Hf O O Hf O O O O O O Hf Hf Hf O Hf Hf O O O Hf Hf O Hf O O O Hf O Hf O O O O O O O O Hf Hf O O Hf O O Ga Ga O La Ga O O O O O O O O Ga La O Ga Ga", "tags": "01000110010010111010110110011101111010000110111101110000110000011010101022221112112112212212212122211122122221112211111112221112121121212122221111111111111111111111", "positions_angstrom": [[2.609, 7.785, 8.404], [6.117, 2.518, 12.67], [5.663, 5.964, 8.621], [4.306, 8.141, 6.456], [8.296, 1.01, 6.292], [7.9, 7.377, 14.502], [0.293, 1.272, 12.477], [8.242, 5.737, 7.616], [5.286, 4.387, 8.555], [-0.027, 4.188, 11.849], [10.488, 8.053, 6.57], [6.395, 3.799, 7.545], [1.538, 2.327, 17.286], [2.153, 3.563, 5.836], [5.11, 3.873, 10.069], [1.4, 9.792, 9.358], [1.073, 7.029, 12.216], [8.825, 5.439, 6.13], [1.27, 8.193, 9.222], [3.838, 4.085, 7.893], [6.949, 9.606, 10.133], [10.315, 7.494, 13.154], [0.274, 1.742, 6.126], [0.704, 2.843, 12.386], [7.322, 7.924, 12.224], [6.728, 1.001, 6.623], [0.624, 3.317, 6.37], [6.684, 8.118, 10.756], [7.593, 7.048, 9.909], [-0.044, 0.586, 11.048], [6.477, 1.127, 8.25], [5.878, 0.109, 9.412], [0.938, 5.412, 12.247], [4.251, 0.78, 13.313], [3.622, 2.665, 11.766], [6.797, 8.0, 7.64], [1.154, 3.475, 9.404], [1.538, 8.068, 6.052], [9.853, 0.628, 8.32], [2.889, 5.972, 6.38], [6.051, 10.086, 6.199], [2.861, 1.182, 14.202], [1.467, 1.886, 9.44], [4.785, 4.361, 5.476], [5.198, 0.879, 10.678], [2.429, 4.258, 10.035], [4.877, 1.687, 12.046], [0.492, 0.598, 9.513], [9.567, 6.902, 5.832], [10.374, 3.973, 10.252], [6.8, 6.941, 13.398], [9.546, 7.486, 14.58], [9.976, 4.324, 5.8], [4.895, 9.647, 8.52], [7.15, 6.618, 8.433], [6.222, 2.207, 5.639], [9.881, 0.949, 15.882], [0.981, 7.511, 10.653], [7.487, 4.775, 5.367], [0.604, 3.731, 7.924], [3.409, 4.463, 6.359], [5.507, 8.925, 7.202], [6.265, 3.812, 5.925], [3.739, 4.078, 10.978], [6.849, 5.438, 15.946], [0.049, 7.833, 8.222], [1.57, 0.68, 13.341], [2.859, 7.511, 6.82], [8.986, 4.369, 12.388], [9.984, 9.557, 6.221], [9.39, 1.218, 13.269], [9.77, 0.587, 6.713], [8.436, 3.847, 21.185], [1.443, 9.098, 21.192], [6.686, 10.512, 21.67], [3.186, 1.452, 23.199], [-0.282, 5.022, 19.553], [3.161, 0.949, 17.723], [1.448, 3.596, 19.098], [4.938, 2.599, 22.773], [8.374, 7.28, 17.654], [3.114, 4.991, 19.458], [3.191, 9.143, 23.15], [-0.262, 0.989, 17.894], [-0.063, 3.73, 15.238], [1.439, 6.376, 21.382], [6.689, 6.703, 23.194], [3.035, 5.166, 15.799], [6.688, 5.262, 21.669], [1.438, 3.848, 21.188], [9.846, 8.854, 15.321], [4.941, 3.845, 21.186], [3.187, 10.511, 21.673], [6.568, 7.716, 19.306], [8.438, 9.096, 21.188], [6.591, 6.233, 17.799], [-0.311, 6.702, 23.196], [4.936, 1.124, 21.384], [6.688, 1.453, 23.195], [8.778, 4.716, 17.516], [-0.289, 6.297, 17.854], [1.307, 4.871, 17.529], [8.437, 2.6, 22.77], [3.189, 3.894, 23.144], [3.221, 7.675, 19.241], [1.44, 7.847, 22.774], [1.438, 1.126, 21.384], [-0.313, 1.454, 23.197], [3.19, 6.701, 23.195], [1.438, 10.275, 17.682], [6.876, 10.57, 15.703], [6.609, 2.432, 19.324], [-0.312, 10.513, 21.673], [3.188, 5.262, 21.668], [8.411, 8.735, 19.13], [7.889, 3.305, 14.731], [4.924, 3.512, 19.06], [3.122, 6.167, 17.716], [6.766, 4.97, 19.436], [3.162, 0.314, 15.563], [8.373, 2.078, 17.652], [4.939, 7.848, 22.77], [1.438, 2.599, 22.772], [-0.313, 9.144, 23.148], [4.88, 8.809, 19.078], [3.226, 10.246, 19.49], [4.902, 7.455, 17.252], [8.438, 1.123, 21.382], [1.458, 8.818, 19.07], [4.936, 9.096, 21.185], [6.674, 0.969, 17.828], [6.678, 10.249, 19.476], [4.939, 6.374, 21.38], [-0.236, 2.462, 19.294], [6.686, 9.145, 23.145], [-0.29, 7.721, 19.322], [6.688, 3.896, 23.146], [8.524, 10.064, 17.628], [-0.315, 3.895, 23.143], [-0.312, 5.263, 21.67], [8.439, 7.848, 22.773], [8.439, 6.375, 21.382], [-0.334, 10.226, 19.556], [8.443, 3.524, 19.096], [4.99, 2.198, 17.313], [3.952, 5.238, 12.05], [4.115, 7.038, 12.219], [1.672, 3.788, 15.852], [2.481, 7.578, 12.785], [4.992, 9.336, 15.285], [8.647, 4.778, 15.661], [5.102, 7.821, 10.91], [4.882, 10.145, 17.526], [9.884, 6.231, 15.582], [2.848, 2.731, 14.703], [1.454, 7.401, 17.505], [5.26, 7.431, 13.779], [3.193, 2.416, 19.206], [6.567, 5.354, 13.193], [7.425, 3.738, 12.93], [4.998, 4.223, 15.174], [4.898, 4.902, 17.608], [9.472, 2.277, 14.73], [8.642, 10.083, 15.722]]}, "run_times": ["melt and quench of 2 cells with the learned potential PET-MAD, 64 runs (164 atoms): 2,254 to 5,695 s each on 4 vCPUs (AMD EPYC, Intel Xeon).", "r²SCAN relaxation, 128 runs (164 atoms): 129 to 1,368 s each on 16 vCPUs (AMD EPYC, Intel Xeon).", "HSE06 single point, 4 runs (164 atoms): 398 to 776 s each on 16 vCPUs (AMD EPYC)."]}